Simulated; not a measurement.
{"material": "amorphous AlLuO₃ on 4H-SiC", "family": "amorphous insulators on GaN and silicon carbide", "design": {"channel": "4H-SiC", "host": "Lu", "guest": "Al", "share": 0.5, "nitrogen": 0}, "what": "one periodic stack of amorphous AlLuO₃ and 4H-SiC(0001), with two interfaces", "formula": "Al21Lu21C120H24O75Si120", "method": "Quenched from the melt with the learned potential PET-MAD, and partly relaxed in r²SCAN with the channel's inner planes held. The barriers use this stack's line-up, HSE06 edges for the channel, and dielectric-dependent PBE0 edges for the vibrating glass. The channel is two mirrored halves, whose backs are capped with hydrogen and face each other across a gap.", "check_against_measurements": {"summary": "Barriers for holes were compared with 18 photoemission values from three groups, mostly of simple oxides on GaN. A change of insulator within one group's values was 0.63 eV off, against 1.03 eV for predicting no change, but among the metal oxides alone it was hardly better than predicting no change. Barriers for electrons failed the same check (1.6 eV off, no better than no change), and oxynitrides, the interface's own dipole and the other properties are unchecked.", "properties": {"barrier for holes": {"bar": "missed, with an error in a change of 0.63 eV, where 0.5 was allowed and predicting no change gives 1.03", "least_change_taken_as_resolved": "0.65 eV"}}, "failed": {"barrier for electrons": "an error in a change of 1.63 eV, against a bar of 0.50 and 1.60 for predicting no change"}}, "known_limit": "Against 12 measured cases on GaN and SiC, ten of this method's conduction edges were within about 0.8 eV, as often high as low. MgO's was about 3 eV too low, and that of an oxide of Al and Ti 1.5 eV too high. So a change in the barrier for electrons between insulators was no better than predicting none.", "caveats": ["By our own rule, a cell is partly crystallised if its cations' strongest Bragg peak is over half a perfect crystal's. Glassy ones have 0.15 to 0.4 of it, and some lie between.", "The hybrid's gaps of these glasses can miss those of real films by about 2 eV either way. Silica's is 9.9 eV against a measured 8.9 (Afanas'ev and Stesmans, 2000), and MgO's barriers on GaN are 2.3 eV for holes and 0.1 for electrons, against a measured 1.2 and 2.8 (Supardan and colleagues, 2019)."], "against_photoemission": "This very pair wasn't compared. In the check's Al₂O₃ on 4H-SiC, the insulator's conduction edge over the channel's valence edge is 0.82 eV below one group's measured value, and the barrier for holes is 0.71 eV above one group's measured value. In the check's Al₂Hf₂O₇ on 4H-SiC, the insulator's conduction edge over the channel's valence edge is 0.24 eV below one group's measured value, and the barrier for holes is 1.01 eV above one group's measured value. This design may miss by another amount.", "quench_ps": 14.4, "partly_crystallised": false, "strongest_bragg_peak_of_the_cations": 0.283, "barriers_ev": {"electrons": 0.731, "holes": 2.529}, "r2scan_gap_at_one_k_point_ev": 2.768, "largest_force_left_ev_angstrom": 0.612, "structure_from_learned_potential": {"lattice_angstrom": [[9.228, 5.328, 0.0], [-9.228, 5.328, 0.0], [0.0, 0.0, 44.903]], "sites_fractional": [["Si", 0.9987, 0.5051, 0.6107], ["Si", 0.171, 0.8406, 0.6111], ["Si", 0.9955, 0.0004, 0.6116], ["Si", 0.1703, 0.3356, 0.6108], ["Si", 0.3281, 0.6642, 0.6099], ["Si", 0.3334, 0.1685, 0.6122], ["Si", 0.5011, 0.5012, 0.6121], ["Si", 0.6598, 0.8332, 0.6112], ["Si", 0.5, 0.0028, 0.6098], ["Si", 0.6695, 0.3352, 0.6098], ["Si", 0.8341, 0.6727, 0.6097], ["Si", 0.8301, 0.1666, 0.6091], ["C", 0.1646, 0.6705, 0.5965], ["C", 0.3354, 0.0047, 0.5965], ["C", 0.1659, 0.1663, 0.5976], ["C", 0.3354, 0.5002, 0.5964], ["C", 0.4962, 0.8345, 0.5964], ["C", 0.5005, 0.3344, 0.5975], ["C", 0.6645, 0.6686, 0.597], ["C", 0.8297, 0.9995, 0.5967], ["C", 0.666, 0.1682, 0.5956], ["C", 0.832, 0.5033, 0.5962], ["C", 0.0022, 0.8376, 0.5967], ["C", 0.0005, 0.3351, 0.5973], ["Si", 0.1661, 0.6676, 0.5545], ["Si", 0.3336, 0.0008, 0.5544], ["Si", 0.1665, 0.1663, 0.5549], ["Si", 0.334, 0.4998, 0.5544], ["Si", 0.4993, 0.8335, 0.5543], ["Si", 0.4998, 0.3335, 0.5548], ["Si", 0.6657, 0.6668, 0.5546], ["Si", 0.8327, 0.9996, 0.5544], ["Si", 0.6663, 0.1668, 0.5538], ["Si", 0.8331, 0.5007, 0.5542], ["Si", 0.0007, 0.8342, 0.5545], ["Si", 0.0005, 0.3337, 0.5546], ["C", 0.1667, 0.5, 0.5403], ["C", 0.3333, 0.8333, 0.5403], ["C", 0.1667, 1.0, 0.5403], ["C", 0.3333, 0.3333, 0.5403], ["C", 0.5, 0.6667, 0.5403], ["C", 0.5, 0.1667, 0.5403], ["C", 0.6667, 0.5, 0.5403], ["C", 0.8333, 0.8333, 0.5403], ["C", 0.6667, 1.0, 0.5403], ["C", 0.8333, 0.3333, 0.5403], ["C", 0.0, 0.6667, 0.5403], ["C", 0.0, 0.1667, 0.5403], ["Si", 0.1667, 0.5, 0.4982], ["Si", 0.3333, 0.8333, 0.4982], ["Si", 0.1667, 1.0, 0.4982], ["Si", 0.3333, 0.3333, 0.4982], ["Si", 0.5, 0.6667, 0.4982], ["Si", 0.5, 0.1667, 0.4982], ["Si", 0.6667, 0.5, 0.4982], ["Si", 0.8333, 0.8333, 0.4982], ["Si", 0.6667, 1.0, 0.4982], ["Si", 0.8333, 0.3333, 0.4982], ["Si", 0.0, 0.6667, 0.4982], ["Si", 0.0, 0.1667, 0.4982], ["C", 0.1667, 0.6667, 0.4841], ["C", 0.3333, 0.0, 0.4841], ["C", 0.1667, 0.1667, 0.4841], ["C", 0.3333, 0.5, 0.4841], ["C", 0.5, 0.8333, 0.4841], ["C", 0.5, 0.3333, 0.4841], ["C", 0.6667, 0.6667, 0.4841], ["C", 0.8333, 0.0, 0.4841], ["C", 0.6667, 0.1667, 0.4841], ["C", 0.8333, 0.5, 0.4841], ["C", 0.0, 0.8333, 0.4841], ["C", 0.0, 0.3333, 0.4841], ["Si", 0.1667, 0.6667, 0.4421], ["Si", 0.3333, 0.0, 0.4421], ["Si", 0.1667, 0.1667, 0.4421], ["Si", 0.3333, 0.5, 0.4421], ["Si", 0.5, 0.8333, 0.4421], ["Si", 0.5, 0.3333, 0.4421], ["Si", 0.6667, 0.6667, 0.4421], ["Si", 0.8333, 0.0, 0.4421], ["Si", 0.6667, 0.1667, 0.4421], ["Si", 0.8333, 0.5, 0.4421], ["Si", 0.0, 0.8333, 0.4421], ["Si", 0.0, 0.3333, 0.4421], ["C", 1.0, 0.5, 0.4282], ["C", 0.1667, 0.8333, 0.4282], ["C", 0.0, 0.0, 0.4282], ["C", 0.1667, 0.3333, 0.4282], ["C", 0.3333, 0.6667, 0.4282], ["C", 0.3333, 0.1667, 0.4282], ["C", 0.5, 0.5, 0.4282], ["C", 0.6667, 0.8333, 0.4282], ["C", 0.5, 1.0, 0.4282], ["C", 0.6667, 0.3333, 0.4282], ["C", 0.8333, 0.6667, 0.4282], ["C", 0.8333, 0.1667, 0.4282], ["Si", 1.0, 0.5, 0.386], ["Si", 0.1667, 0.8333, 0.386], ["Si", 0.0, 0.0, 0.386], ["Si", 0.1667, 0.3333, 0.386], ["Si", 0.3333, 0.6667, 0.386], ["Si", 0.3333, 0.1667, 0.386], ["Si", 0.5, 0.5, 0.386], ["Si", 0.6667, 0.8333, 0.386], ["Si", 0.5, 1.0, 0.386], ["Si", 0.6667, 0.3333, 0.386], ["Si", 0.8333, 0.6667, 0.386], ["Si", 0.8333, 0.1667, 0.386], ["C", 0.1667, 0.6667, 0.372], ["C", 0.3333, 0.0, 0.372], ["C", 0.1667, 0.1667, 0.372], ["C", 0.3333, 0.5, 0.372], ["C", 0.5, 0.8333, 0.372], ["C", 0.5, 0.3333, 0.372], ["C", 0.6667, 0.6667, 0.372], ["C", 0.8333, 0.0, 0.372], ["C", 0.6667, 0.1667, 0.372], ["C", 0.8333, 0.5, 0.372], ["C", 0.0, 0.8333, 0.372], ["C", 0.0, 0.3333, 0.372], ["H", 0.1667, 0.6667, 0.3481], ["H", 0.3333, 0.0, 0.3481], ["H", 0.1667, 0.1667, 0.3481], ["H", 0.3333, 0.5, 0.3481], ["H", 0.5, 0.8333, 0.3481], ["H", 0.5, 0.3333, 0.3481], ["H", 0.6667, 0.6667, 0.3481], ["H", 0.8333, 0.0, 0.3481], ["H", 0.6667, 0.1667, 0.3481], ["H", 0.8333, 0.5, 0.3481], ["H", 0.0, 0.8333, 0.3481], ["H", 0.0, 0.3333, 0.3481], ["Si", 0.9983, 0.5095, 0.9998], ["Si", 0.1675, 0.8409, 0.9991], ["Si", 0.9977, 0.004, 0.0003], ["Si", 0.175, 0.338, 0.9992], ["Si", 0.3359, 0.6697, 0.0002], ["Si", 0.334, 0.1729, 0.9989], ["Si", 0.5026, 0.5043, 0.0008], ["Si", 0.6662, 0.8342, 0.0001], ["Si", 0.5043, 0.0043, 0.9989], ["Si", 0.6678, 0.3371, 0.0001], ["Si", 0.8342, 0.6703, 0.9999], ["Si", 0.8399, 0.177, 0.9996], ["C", 0.1688, 0.6727, 0.0127], ["C", 0.3361, 0.0055, 0.0126], ["C", 0.1669, 0.17, 0.014], ["C", 0.3359, 0.5042, 0.0144], ["C", 0.5005, 0.8357, 0.0139], ["C", 0.5007, 0.3367, 0.0139], ["C", 0.6685, 0.6701, 0.0141], ["C", 0.831, 0.004, 0.0137], ["C", 0.6694, 0.1707, 0.0136], ["C", 0.8334, 0.5037, 0.0145], ["C", 0.0008, 0.8371, 0.0139], ["C", 0.0077, 0.3438, 0.0125], ["Si", 0.167, 0.6677, 0.0557], ["Si", 0.3338, 0.0011, 0.0554], ["Si", 0.1668, 0.1674, 0.0559], ["Si", 0.3335, 0.5005, 0.0563], ["Si", 0.5001, 0.8338, 0.056], ["Si", 0.4999, 0.3336, 0.056], ["Si", 0.6671, 0.6673, 0.0562], ["Si", 0.8325, 0.0005, 0.0559], ["Si", 0.6669, 0.167, 0.0557], ["Si", 0.8334, 0.5005, 0.0562], ["Si", 0.0004, 0.834, 0.0559], ["Si", 0.0016, 0.3353, 0.0555], ["C", 0.1667, 0.5, 0.07], ["C", 0.3333, 0.8333, 0.07], ["C", 0.1667, 1.0, 0.07], ["C", 0.3333, 0.3333, 0.07], ["C", 0.5, 0.6667, 0.07], ["C", 0.5, 0.1667, 0.07], ["C", 0.6667, 0.5, 0.07], ["C", 0.8333, 0.8333, 0.07], ["C", 0.6667, 1.0, 0.07], ["C", 0.8333, 0.3333, 0.07], ["C", 0.0, 0.6667, 0.07], ["C", 0.0, 0.1667, 0.07], ["Si", 0.1667, 0.5, 0.1121], ["Si", 0.3333, 0.8333, 0.1121], ["Si", 0.1667, 1.0, 0.1121], ["Si", 0.3333, 0.3333, 0.1121], ["Si", 0.5, 0.6667, 0.1121], ["Si", 0.5, 0.1667, 0.1121], ["Si", 0.6667, 0.5, 0.1121], ["Si", 0.8333, 0.8333, 0.1121], ["Si", 0.6667, 1.0, 0.1121], ["Si", 0.8333, 0.3333, 0.1121], ["Si", 0.0, 0.6667, 0.1121], ["Si", 0.0, 0.1667, 0.1121], ["C", 0.1667, 0.6667, 0.1262], ["C", 0.3333, 0.0, 0.1262], ["C", 0.1667, 0.1667, 0.1262], ["C", 0.3333, 0.5, 0.1262], ["C", 0.5, 0.8333, 0.1262], ["C", 0.5, 0.3333, 0.1262], ["C", 0.6667, 0.6667, 0.1262], ["C", 0.8333, 0.0, 0.1262], ["C", 0.6667, 0.1667, 0.1262], ["C", 0.8333, 0.5, 0.1262], ["C", 0.0, 0.8333, 0.1262], ["C", 0.0, 0.3333, 0.1262], ["Si", 0.1667, 0.6667, 0.1682], ["Si", 0.3333, 0.0, 0.1682], ["Si", 0.1667, 0.1667, 0.1682], ["Si", 0.3333, 0.5, 0.1682], ["Si", 0.5, 0.8333, 0.1682], ["Si", 0.5, 0.3333, 0.1682], ["Si", 0.6667, 0.6667, 0.1682], ["Si", 0.8333, 0.0, 0.1682], ["Si", 0.6667, 0.1667, 0.1682], ["Si", 0.8333, 0.5, 0.1682], ["Si", 0.0, 0.8333, 0.1682], ["Si", 0.0, 0.3333, 0.1682], ["C", 1.0, 0.5, 0.1821], ["C", 0.1667, 0.8333, 0.1821], ["C", 0.0, 0.0, 0.1821], ["C", 0.1667, 0.3333, 0.1821], ["C", 0.3333, 0.6667, 0.1821], ["C", 0.3333, 0.1667, 0.1821], ["C", 0.5, 0.5, 0.1821], ["C", 0.6667, 0.8333, 0.1821], ["C", 0.5, 1.0, 0.1821], ["C", 0.6667, 0.3333, 0.1821], ["C", 0.8333, 0.6667, 0.1821], ["C", 0.8333, 0.1667, 0.1821], ["Si", 1.0, 0.5, 0.2243], ["Si", 0.1667, 0.8333, 0.2243], ["Si", 0.0, 0.0, 0.2243], ["Si", 0.1667, 0.3333, 0.2243], ["Si", 0.3333, 0.6667, 0.2243], ["Si", 0.3333, 0.1667, 0.2243], ["Si", 0.5, 0.5, 0.2243], ["Si", 0.6667, 0.8333, 0.2243], ["Si", 0.5, 1.0, 0.2243], ["Si", 0.6667, 0.3333, 0.2243], ["Si", 0.8333, 0.6667, 0.2243], ["Si", 0.8333, 0.1667, 0.2243], ["C", 0.1667, 0.6667, 0.2383], ["C", 0.3333, 0.0, 0.2383], ["C", 0.1667, 0.1667, 0.2383], ["C", 0.3333, 0.5, 0.2383], ["C", 0.5, 0.8333, 0.2383], ["C", 0.5, 0.3333, 0.2383], ["C", 0.6667, 0.6667, 0.2383], ["C", 0.8333, 0.0, 0.2383], ["C", 0.6667, 0.1667, 0.2383], ["C", 0.8333, 0.5, 0.2383], ["C", 0.0, 0.8333, 0.2383], ["C", 0.0, 0.3333, 0.2383], ["H", 0.1667, 0.6667, 0.2622], ["H", 0.3333, 0.0, 0.2622], ["H", 0.1667, 0.1667, 0.2622], ["H", 0.3333, 0.5, 0.2622], ["H", 0.5, 0.8333, 0.2622], ["H", 0.5, 0.3333, 0.2622], ["H", 0.6667, 0.6667, 0.2622], ["H", 0.8333, 0.0, 0.2622], ["H", 0.6667, 0.1667, 0.2622], ["H", 0.8333, 0.5, 0.2622], ["H", 0.0, 0.8333, 0.2622], ["H", 0.0, 0.3333, 0.2622], ["Al", 0.3707, 0.3489, 0.9397], ["Lu", 0.0085, 0.8382, 0.6772], ["O", 0.6512, 0.8189, 0.963], ["Lu", 0.7969, 0.9752, 0.6796], ["O", 0.3572, 0.5498, 0.7083], ["O", 0.2228, 0.2141, 0.9102], ["O", 0.0368, 0.9446, 0.7814], ["O", 0.0645, 0.1232, 0.856], ["Lu", 0.0044, 0.3452, 0.6707], ["Lu", 0.5509, 0.3463, 0.8329], ["O", 0.135, 0.7859, 0.747], ["O", 0.5646, 0.4638, 0.7128], ["O", 0.902, 0.8086, 0.8344], ["O", 0.337, 0.167, 0.6492], ["O", 0.9072, 0.0458, 0.9051], ["O", 0.1294, 0.2798, 0.7045], ["Al", 0.4991, 0.6742, 0.9424], ["O", 0.6305, 0.8267, 0.7082], ["O", 0.8828, 0.641, 0.7026], ["O", 0.6793, 0.1778, 0.9117], ["Al", 0.5147, 0.5731, 0.8759], ["O", 0.6771, 0.0778, 0.764], ["O", 0.6436, 0.5233, 0.8635], ["Lu", 0.7294, 0.0261, 0.9355], ["Lu", 0.3354, 0.855, 0.9313], ["O", 0.741, 0.7355, 0.7718], ["O", 0.4935, 0.9518, 0.8071], ["O", 0.8154, 0.4635, 0.9097], ["O", 0.3634, 0.1815, 0.8536], ["O", 0.5111, 0.9965, 0.9626], ["Lu", 0.2155, 0.569, 0.8676], ["O", 0.9724, 0.6193, 0.789], ["Lu", 0.8389, 0.9471, 0.8586], ["O", 0.9752, 0.9901, 0.6479], ["Lu", 0.5822, 0.6601, 0.7393], ["Al", 0.3572, 0.3426, 0.7747], ["O", 0.2879, 0.9965, 0.9066], ["O", 0.7671, 0.3452, 0.7422], ["O", 0.9635, 0.3404, 0.8082], ["O", 0.9893, 0.5016, 0.6466], ["O", 0.4847, 0.3009, 0.7883], ["Al", 0.0887, 0.8088, 0.7832], ["O", 0.4265, 0.5276, 0.7777], ["O", 0.4263, 0.7638, 0.7598], ["O", 0.3162, 0.6502, 0.6452], ["O", 0.232, 0.6407, 0.8126], ["Lu", 0.5313, 0.2606, 0.7371], ["O", 0.8578, 0.1962, 0.9637], ["Al", 0.6534, 0.1721, 0.6686], ["O", 0.341, 0.6648, 0.9624], ["Lu", 0.1738, 0.0794, 0.8231], ["O", 0.3485, 0.873, 0.6953], ["O", 0.9317, 0.9406, 0.7073], ["O", 0.6812, 0.3295, 0.6471], ["O", 0.9874, 0.0034, 0.9648], ["Lu", 0.8744, 0.6455, 0.8677], ["O", 0.6254, 0.7636, 0.8695], ["O", 0.8351, 0.6674, 0.9638], ["Al", 0.9095, 0.6096, 0.9368], ["Lu", 0.9468, 0.562, 0.7371], ["Al", 0.4966, 0.9462, 0.7673], ["O", 0.9931, 0.5287, 0.962], ["O", 0.8298, 0.9969, 0.8121], ["Lu", 0.0885, 0.0939, 0.7339], ["O", 0.3295, 0.1887, 0.9628], ["O", 0.3203, 0.2626, 0.7392], ["O", 0.2062, 0.8881, 0.8144], ["O", 0.965, 0.7524, 0.9093], ["O", 0.9962, 0.5421, 0.8521], ["O", 0.8366, 0.6831, 0.646], ["O", 0.9554, 0.195, 0.7521], ["O", 0.5238, 0.839, 0.9151], ["O", 0.6421, 0.8329, 0.6475], ["Al", 0.2754, 0.9152, 0.7253], ["O", 0.2125, 0.0091, 0.7022], ["Al", 0.0225, 0.527, 0.8136], ["Lu", 0.7029, 0.5096, 0.675], ["O", 0.2026, 0.3519, 0.9621], ["Al", 0.3224, 0.6104, 0.7809], ["Al", 0.5481, 0.8736, 0.8758], ["O", 0.4946, 0.5101, 0.964], ["Lu", 0.7222, 0.1194, 0.8123], ["O", 0.5057, 0.0202, 0.6475], ["Al", 0.1831, 0.4479, 0.7233], ["Al", 0.3488, 0.0212, 0.6711], ["Lu", 0.4412, 0.7491, 0.6814], ["Al", 0.6519, 0.3134, 0.9273], ["O", 0.1897, 0.8712, 0.6475], ["O", 0.1851, 0.2487, 0.7931], ["O", 0.4389, 0.5388, 0.9137], ["Lu", 0.3436, 0.3506, 0.6828], ["O", 0.1777, 0.3372, 0.6475], ["O", 0.2023, 0.642, 0.9105], ["O", 0.6725, 0.3463, 0.9644], ["O", 0.374, 0.8106, 0.8609], ["O", 0.3566, 0.4981, 0.8553], ["Lu", 0.0941, 0.9642, 0.9317], ["Al", 0.3315, 0.8369, 0.8248], ["Al", 0.8541, 0.8568, 0.7971], ["O", 0.1644, 0.4706, 0.7627], ["O", 0.6959, 0.0424, 0.8615], ["Al", 0.0577, 0.2995, 0.7819], ["O", 0.0491, 0.3505, 0.8928], ["O", 0.4053, 0.0265, 0.7511], ["Lu", 0.1151, 0.4592, 0.9371], ["O", 0.5083, 0.4921, 0.6492], ["O", 0.8119, 0.1636, 0.6463], ["O", 0.1665, 0.846, 0.962], ["O", 0.7783, 0.1664, 0.6983], ["O", 0.5175, 0.1727, 0.6926], ["Al", 0.3525, 0.1696, 0.8928], ["Lu", 0.8224, 0.2948, 0.8771], ["Al", 0.7993, 0.198, 0.7377], ["O", 0.4929, 0.3078, 0.9144], ["O", 0.051, 0.4816, 0.7096], ["O", 0.7078, 0.2896, 0.8381], ["Al", 0.07, 0.1956, 0.8911]]}, "structure_after_r2scan": {"lattice_angstrom": [[9.228, 5.328, 0.0], [-9.228, 5.328, 0.0], [0.0, 0.0, 44.903]], "sites_fractional": [["Si", 0.9984, 0.5002, 0.611], ["Si", 0.1705, 0.8356, 0.6106], ["Si", 0.9949, 0.9955, 0.6118], ["Si", 0.17, 0.332, 0.6104], ["Si", 0.3277, 0.6606, 0.6096], ["Si", 0.3326, 0.1632, 0.612], ["Si", 0.5005, 0.4979, 0.6115], ["Si", 0.6592, 0.8296, 0.6108], ["Si", 0.4988, 0.9976, 0.6088], ["Si", 0.6685, 0.3298, 0.6097], ["Si", 0.8336, 0.6689, 0.6094], ["Si", 0.8299, 0.1623, 0.6088], ["C", 0.1638, 0.6661, 0.5964], ["C", 0.3344, 0.0006, 0.5961], ["C", 0.1653, 0.1626, 0.5977], ["C", 0.3348, 0.4969, 0.5961], ["C", 0.4957, 0.8303, 0.596], ["C", 0.5, 0.3305, 0.5976], ["C", 0.6645, 0.6656, 0.5968], ["C", 0.8298, 0.996, 0.5967], ["C", 0.6658, 0.1643, 0.5953], ["C", 0.8316, 0.4993, 0.5964], ["C", 0.0018, 0.8337, 0.5966], ["C", 0.0002, 0.3315, 0.5971], ["Si", 0.1657, 0.6667, 0.5545], ["Si", 0.3333, 0.0002, 0.5542], ["Si", 0.1664, 0.1655, 0.555], ["Si", 0.334, 0.4992, 0.5543], ["Si", 0.4991, 0.8327, 0.5542], ["Si", 0.4997, 0.3328, 0.5548], ["Si", 0.6657, 0.6663, 0.5546], ["Si", 0.8327, 0.999, 0.5544], ["Si", 0.6663, 0.1663, 0.5537], ["Si", 0.833, 0.5, 0.5543], ["Si", 0.0006, 0.8336, 0.5545], ["Si", 0.0004, 0.3331, 0.5546], ["C", 0.1667, 0.5, 0.5403], ["C", 0.3333, 0.8333, 0.5403], ["C", 0.1667, 1.0, 0.5403], ["C", 0.3333, 0.3333, 0.5403], ["C", 0.5, 0.6667, 0.5403], ["C", 0.5, 0.1667, 0.5403], ["C", 0.6667, 0.5, 0.5403], ["C", 0.8333, 0.8333, 0.5403], ["C", 0.6667, 1.0, 0.5403], ["C", 0.8333, 0.3333, 0.5403], ["C", 0.0, 0.6667, 0.5403], ["C", 0.0, 0.1667, 0.5403], ["Si", 0.1667, 0.5, 0.4982], ["Si", 0.3333, 0.8333, 0.4982], ["Si", 0.1667, 1.0, 0.4982], ["Si", 0.3333, 0.3333, 0.4982], ["Si", 0.5, 0.6667, 0.4982], ["Si", 0.5, 0.1667, 0.4982], ["Si", 0.6667, 0.5, 0.4982], ["Si", 0.8333, 0.8333, 0.4982], ["Si", 0.6667, 1.0, 0.4982], ["Si", 0.8333, 0.3333, 0.4982], ["Si", 0.0, 0.6667, 0.4982], ["Si", 0.0, 0.1667, 0.4982], ["C", 0.1667, 0.6667, 0.4841], ["C", 0.3333, 0.0, 0.4841], ["C", 0.1667, 0.1667, 0.4841], ["C", 0.3333, 0.5, 0.4841], ["C", 0.5, 0.8333, 0.4841], ["C", 0.5, 0.3333, 0.4841], ["C", 0.6667, 0.6667, 0.4841], ["C", 0.8333, 0.0, 0.4841], ["C", 0.6667, 0.1667, 0.4841], ["C", 0.8333, 0.5, 0.4841], ["C", 0.0, 0.8333, 0.4841], ["C", 0.0, 0.3333, 0.4841], ["Si", 0.1667, 0.6667, 0.4421], ["Si", 0.3333, 0.0, 0.4421], ["Si", 0.1667, 0.1667, 0.4421], ["Si", 0.3333, 0.5, 0.4421], ["Si", 0.5, 0.8333, 0.4421], ["Si", 0.5, 0.3333, 0.4421], ["Si", 0.6667, 0.6667, 0.4421], ["Si", 0.8333, 0.0, 0.4421], ["Si", 0.6667, 0.1667, 0.4421], ["Si", 0.8333, 0.5, 0.4421], ["Si", 0.0, 0.8333, 0.4421], ["Si", 0.0, 0.3333, 0.4421], ["C", 1.0, 0.5, 0.4282], ["C", 0.1667, 0.8333, 0.4282], ["C", 0.0, 0.0, 0.4282], ["C", 0.1667, 0.3333, 0.4282], ["C", 0.3333, 0.6667, 0.4282], ["C", 0.3333, 0.1667, 0.4282], ["C", 0.5, 0.5, 0.4282], ["C", 0.6667, 0.8333, 0.4282], ["C", 0.5, 1.0, 0.4282], ["C", 0.6667, 0.3333, 0.4282], ["C", 0.8333, 0.6667, 0.4282], ["C", 0.8333, 0.1667, 0.4282], ["Si", 1.0, 0.5, 0.386], ["Si", 0.1667, 0.8333, 0.386], ["Si", 0.0, 0.0, 0.386], ["Si", 0.1667, 0.3333, 0.386], ["Si", 0.3333, 0.6667, 0.386], ["Si", 0.3333, 0.1667, 0.386], ["Si", 0.5, 0.5, 0.386], ["Si", 0.6667, 0.8333, 0.386], ["Si", 0.5, 1.0, 0.386], ["Si", 0.6667, 0.3333, 0.386], ["Si", 0.8333, 0.6667, 0.386], ["Si", 0.8333, 0.1667, 0.386], ["C", 0.1667, 0.6667, 0.372], ["C", 0.3333, 0.0, 0.372], ["C", 0.1667, 0.1667, 0.372], ["C", 0.3333, 0.5, 0.372], ["C", 0.5, 0.8333, 0.372], ["C", 0.5, 0.3333, 0.372], ["C", 0.6667, 0.6667, 0.372], ["C", 0.8333, 0.0, 0.372], ["C", 0.6667, 0.1667, 0.372], ["C", 0.8333, 0.5, 0.372], ["C", 0.0, 0.8333, 0.372], ["C", 0.0, 0.3333, 0.372], ["H", 0.1667, 0.6667, 0.3481], ["H", 0.3333, 0.0, 0.3481], ["H", 0.1667, 0.1667, 0.3481], ["H", 0.3333, 0.5, 0.3481], ["H", 0.5, 0.8333, 0.3481], ["H", 0.5, 0.3333, 0.3481], ["H", 0.6667, 0.6667, 0.3481], ["H", 0.8333, 0.0, 0.3481], ["H", 0.6667, 0.1667, 0.3481], ["H", 0.8333, 0.5, 0.3481], ["H", 0.0, 0.8333, 0.3481], ["H", 0.0, 0.3333, 0.3481], ["Si", 0.9986, 0.5041, 0.0006], ["Si", 0.168, 0.8337, 0.0001], ["Si", 0.9963, 0.9991, 0.9995], ["Si", 0.1729, 0.3355, 0.9986], ["Si", 0.336, 0.6665, 0.0007], ["Si", 0.3342, 0.1708, 0.9989], ["Si", 0.5004, 0.4992, 0.0018], ["Si", 0.6635, 0.827, 0.0012], ["Si", 0.5021, 0.0055, 0.9985], ["Si", 0.6695, 0.3366, 1.0], ["Si", 0.8347, 0.6666, 0.0004], ["Si", 0.8386, 0.1712, 0.9997], ["C", 0.1684, 0.6672, 0.0137], ["C", 0.3346, 0.0028, 0.0129], ["C", 0.1652, 0.1666, 0.0131], ["C", 0.3343, 0.5002, 0.0147], ["C", 0.5005, 0.8365, 0.0136], ["C", 0.5023, 0.3336, 0.0141], ["C", 0.6681, 0.6652, 0.0148], ["C", 0.8303, 0.9994, 0.0135], ["C", 0.6698, 0.1694, 0.013], ["C", 0.8333, 0.501, 0.0148], ["C", 0.001, 0.8344, 0.0137], ["C", 0.0052, 0.3379, 0.0128], ["Si", 0.167, 0.6666, 0.056], ["Si", 0.3335, 0.0007, 0.0555], ["Si", 0.1663, 0.1665, 0.0555], ["Si", 0.3329, 0.4996, 0.0563], ["Si", 0.5001, 0.8344, 0.0559], ["Si", 0.5005, 0.3331, 0.0561], ["Si", 0.667, 0.6662, 0.0565], ["Si", 0.8324, 0.9998, 0.0559], ["Si", 0.667, 0.167, 0.0556], ["Si", 0.8329, 0.4999, 0.0564], ["Si", 0.0003, 0.8336, 0.0559], ["Si", 0.0013, 0.3342, 0.0556], ["C", 0.1667, 0.5, 0.07], ["C", 0.3333, 0.8333, 0.07], ["C", 0.1667, 1.0, 0.07], ["C", 0.3333, 0.3333, 0.07], ["C", 0.5, 0.6667, 0.07], ["C", 0.5, 0.1667, 0.07], ["C", 0.6667, 0.5, 0.07], ["C", 0.8333, 0.8333, 0.07], ["C", 0.6667, 1.0, 0.07], ["C", 0.8333, 0.3333, 0.07], ["C", 0.0, 0.6667, 0.07], ["C", 0.0, 0.1667, 0.07], ["Si", 0.1667, 0.5, 0.1121], ["Si", 0.3333, 0.8333, 0.1121], ["Si", 0.1667, 1.0, 0.1121], ["Si", 0.3333, 0.3333, 0.1121], ["Si", 0.5, 0.6667, 0.1121], ["Si", 0.5, 0.1667, 0.1121], ["Si", 0.6667, 0.5, 0.1121], ["Si", 0.8333, 0.8333, 0.1121], ["Si", 0.6667, 1.0, 0.1121], ["Si", 0.8333, 0.3333, 0.1121], ["Si", 0.0, 0.6667, 0.1121], ["Si", 0.0, 0.1667, 0.1121], ["C", 0.1667, 0.6667, 0.1262], ["C", 0.3333, 0.0, 0.1262], ["C", 0.1667, 0.1667, 0.1262], ["C", 0.3333, 0.5, 0.1262], ["C", 0.5, 0.8333, 0.1262], ["C", 0.5, 0.3333, 0.1262], ["C", 0.6667, 0.6667, 0.1262], ["C", 0.8333, 0.0, 0.1262], ["C", 0.6667, 0.1667, 0.1262], ["C", 0.8333, 0.5, 0.1262], ["C", 0.0, 0.8333, 0.1262], ["C", 0.0, 0.3333, 0.1262], ["Si", 0.1667, 0.6667, 0.1682], ["Si", 0.3333, 0.0, 0.1682], ["Si", 0.1667, 0.1667, 0.1682], ["Si", 0.3333, 0.5, 0.1682], ["Si", 0.5, 0.8333, 0.1682], ["Si", 0.5, 0.3333, 0.1682], ["Si", 0.6667, 0.6667, 0.1682], ["Si", 0.8333, 0.0, 0.1682], ["Si", 0.6667, 0.1667, 0.1682], ["Si", 0.8333, 0.5, 0.1682], ["Si", 0.0, 0.8333, 0.1682], ["Si", 0.0, 0.3333, 0.1682], ["C", 1.0, 0.5, 0.1821], ["C", 0.1667, 0.8333, 0.1821], ["C", 0.0, 0.0, 0.1821], ["C", 0.1667, 0.3333, 0.1821], ["C", 0.3333, 0.6667, 0.1821], ["C", 0.3333, 0.1667, 0.1821], ["C", 0.5, 0.5, 0.1821], ["C", 0.6667, 0.8333, 0.1821], ["C", 0.5, 1.0, 0.1821], ["C", 0.6667, 0.3333, 0.1821], ["C", 0.8333, 0.6667, 0.1821], ["C", 0.8333, 0.1667, 0.1821], ["Si", 1.0, 0.5, 0.2243], ["Si", 0.1667, 0.8333, 0.2243], ["Si", 0.0, 0.0, 0.2243], ["Si", 0.1667, 0.3333, 0.2243], ["Si", 0.3333, 0.6667, 0.2243], ["Si", 0.3333, 0.1667, 0.2243], ["Si", 0.5, 0.5, 0.2243], ["Si", 0.6667, 0.8333, 0.2243], ["Si", 0.5, 1.0, 0.2243], ["Si", 0.6667, 0.3333, 0.2243], ["Si", 0.8333, 0.6667, 0.2243], ["Si", 0.8333, 0.1667, 0.2243], ["C", 0.1667, 0.6667, 0.2383], ["C", 0.3333, 0.0, 0.2383], ["C", 0.1667, 0.1667, 0.2383], ["C", 0.3333, 0.5, 0.2383], ["C", 0.5, 0.8333, 0.2383], ["C", 0.5, 0.3333, 0.2383], ["C", 0.6667, 0.6667, 0.2383], ["C", 0.8333, 0.0, 0.2383], ["C", 0.6667, 0.1667, 0.2383], ["C", 0.8333, 0.5, 0.2383], ["C", 0.0, 0.8333, 0.2383], ["C", 0.0, 0.3333, 0.2383], ["H", 0.1667, 0.6667, 0.2622], ["H", 0.3333, 0.0, 0.2622], ["H", 0.1667, 0.1667, 0.2622], ["H", 0.3333, 0.5, 0.2622], ["H", 0.5, 0.8333, 0.2622], ["H", 0.5, 0.3333, 0.2622], ["H", 0.6667, 0.6667, 0.2622], ["H", 0.8333, 0.0, 0.2622], ["H", 0.6667, 0.1667, 0.2622], ["H", 0.8333, 0.5, 0.2622], ["H", 0.0, 0.8333, 0.2622], ["H", 0.0, 0.3333, 0.2622], ["Al", 0.3544, 0.3351, 0.9398], ["Lu", 0.0092, 0.823, 0.6773], ["O", 0.6494, 0.7995, 0.9644], ["Lu", 0.7987, 0.9591, 0.6801], ["O", 0.3538, 0.5296, 0.7077], ["O", 0.2363, 0.2035, 0.9096], ["O", 0.0334, 0.9, 0.783], ["O", 0.0592, 0.0744, 0.8538], ["Lu", 0.0031, 0.3337, 0.6707], ["Lu", 0.5276, 0.2738, 0.8415], ["O", 0.1392, 0.7553, 0.7465], ["O", 0.556, 0.4347, 0.7108], ["O", 0.8772, 0.7362, 0.8343], ["O", 0.3355, 0.1567, 0.6492], ["O", 0.9247, 0.9816, 0.9048], ["O", 0.1353, 0.2607, 0.7048], ["Al", 0.4914, 0.6516, 0.9431], ["O", 0.637, 0.7914, 0.707], ["O", 0.8804, 0.6213, 0.7019], ["O", 0.683, 0.1013, 0.915], ["Al", 0.5058, 0.5279, 0.8772], ["O", 0.6769, 0.0461, 0.7649], ["O", 0.6259, 0.466, 0.8665], ["Lu", 0.7728, 0.9856, 0.9371], ["Lu", 0.3095, 0.8016, 0.9308], ["O", 0.7474, 0.6798, 0.7688], ["O", 0.493, 0.9127, 0.808], ["O", 0.8298, 0.39, 0.9128], ["O", 0.3404, 0.1047, 0.859], ["O", 0.5082, 0.0212, 0.9615], ["Lu", 0.2057, 0.5228, 0.8696], ["O", 0.9779, 0.5839, 0.7883], ["Lu", 0.8363, 0.8891, 0.8576], ["O", 0.9752, 0.9803, 0.6481], ["Lu", 0.5783, 0.6256, 0.7391], ["Al", 0.343, 0.3018, 0.7785], ["O", 0.2227, 0.9254, 0.9091], ["O", 0.7562, 0.3166, 0.7425], ["O", 0.9521, 0.3026, 0.8067], ["O", 0.9891, 0.4914, 0.6469], ["O", 0.4099, 0.22, 0.8019], ["Al", 0.0951, 0.7732, 0.7835], ["O", 0.4272, 0.4892, 0.7789], ["O", 0.4339, 0.7302, 0.7605], ["O", 0.3152, 0.6448, 0.6447], ["O", 0.2348, 0.6033, 0.8133], ["Lu", 0.5251, 0.2302, 0.7336], ["O", 0.8556, 0.1807, 0.963], ["Al", 0.6537, 0.1565, 0.6672], ["O", 0.3507, 0.6679, 0.964], ["Lu", 0.1903, 0.0508, 0.8213], ["O", 0.3546, 0.854, 0.694], ["O", 0.9382, 0.9276, 0.7074], ["O", 0.6794, 0.3189, 0.6471], ["O", 0.9726, 0.9864, 0.9635], ["Lu", 0.855, 0.5764, 0.8674], ["O", 0.6183, 0.7171, 0.8713], ["O", 0.84, 0.6583, 0.9639], ["Al", 0.8402, 0.5175, 0.9406], ["Lu", 0.9355, 0.5381, 0.7375], ["Al", 0.4965, 0.9131, 0.7682], ["O", 0.9829, 0.5089, 0.9638], ["O", 0.8096, 0.9292, 0.8115], ["Lu", 0.0913, 0.0748, 0.7353], ["O", 0.3422, 0.1947, 0.9633], ["O", 0.3267, 0.2298, 0.7428], ["O", 0.2094, 0.849, 0.8147], ["O", 0.8978, 0.6611, 0.9101], ["O", 0.999, 0.5018, 0.8516], ["O", 0.8358, 0.6768, 0.6458], ["O", 0.9491, 0.1704, 0.7497], ["O", 0.5192, 0.8025, 0.9172], ["O", 0.6417, 0.8284, 0.6471], ["Al", 0.2777, 0.8873, 0.7247], ["O", 0.2162, 0.986, 0.7026], ["Al", 0.024, 0.4904, 0.8133], ["Lu", 0.7009, 0.4998, 0.6736], ["O", 0.1897, 0.3442, 0.9612], ["Al", 0.3267, 0.5767, 0.7817], ["Al", 0.5489, 0.8334, 0.8782], ["O", 0.4883, 0.4993, 0.9653], ["Lu", 0.7241, 0.0726, 0.8134], ["O", 0.5038, 0.0117, 0.6461], ["Al", 0.1815, 0.4271, 0.7234], ["Al", 0.3485, 0.0029, 0.6703], ["Lu", 0.4456, 0.7275, 0.6808], ["Al", 0.6073, 0.1861, 0.9371], ["O", 0.1898, 0.8619, 0.6471], ["O", 0.1592, 0.2028, 0.7901], ["O", 0.4409, 0.5046, 0.9151], ["Lu", 0.3404, 0.334, 0.6805], ["O", 0.1767, 0.3312, 0.6472], ["O", 0.1856, 0.5842, 0.9129], ["O", 0.6841, 0.3446, 0.9625], ["O", 0.3721, 0.7699, 0.8633], ["O", 0.3455, 0.4505, 0.8573], ["Lu", 0.0231, 0.8595, 0.9339], ["Al", 0.3328, 0.7979, 0.8267], ["Al", 0.8472, 0.7971, 0.7967], ["O", 0.1681, 0.4421, 0.7629], ["O", 0.7, 0.9941, 0.8621], ["Al", 0.0479, 0.27, 0.7801], ["O", 0.0273, 0.2847, 0.8911], ["O", 0.4113, 0.997, 0.7504], ["Lu", 0.0408, 0.3868, 0.9352], ["O", 0.5065, 0.4887, 0.6487], ["O", 0.8124, 0.1566, 0.6461], ["O", 0.167, 0.8246, 0.9637], ["O", 0.7688, 0.1413, 0.6983], ["O", 0.5149, 0.151, 0.6912], ["Al", 0.3266, 0.1057, 0.898], ["Lu", 0.804, 0.2325, 0.8796], ["Al", 0.7903, 0.1703, 0.7379], ["O", 0.4968, 0.2168, 0.913], ["O", 0.044, 0.4566, 0.7111], ["O", 0.6997, 0.2374, 0.8397], ["Al", 0.0758, 0.1477, 0.8893]]}, "definitions": "The barrier for holes is the channel's valence edge less the insulator's, and that for electrons is the insulator's conduction edge less the channel's. By our own rule, the glass's valence edge passes over one filled level for every 20 anions, which in oxides usually puts it 0.2 to 0.7 eV under the highest, and with nitrogen can put it further. Its conduction edge passes over up to as many empty levels that are spread over fewer than ten atoms.", "run_times": ["r²SCAN and HSE06 on the channel's crystal (8 atoms): 8 s on 16 vCPUs (Intel Xeon).", "melt, quench and vibrations of the glass with PET-MAD, 6 runs (110 atoms): 2,992 to 3,443 s each on 4 vCPUs (AMD EPYC).", "r²SCAN relaxation of the glass in the DFT code, 6 runs (110 atoms): 153 to 963 s each on 16 vCPUs (AMD EPYC, Intel Xeon).", "levels of the glass in the DFT code, once with HSE06 and twice with dielectric-dependent PBE0, 6 runs (110 atoms): 305 to 1,086 s each on 16 vCPUs (AMD EPYC, Intel Xeon).", "melt and quench of the insulator on the channel with PET-MAD, 10 runs (285 atoms): 688 to 1,460 s each on 16 vCPUs (AMD EPYC, Intel Xeon).", "r²SCAN relaxation of the stack in the DFT code, 10 runs (381 atoms): 177 to 743 s each on 16 vCPUs (AMD EPYC, Intel Xeon)."]}